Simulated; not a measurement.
{"formula": "Mg8Sn3Si", "space_group": "Pm-3m", "property": "spin–orbit splittings at the band edges", "method": {"name": "r²SCAN with spin–orbit coupling", "program": "dft", "known_error": "In our tests on 11 semiconductors with no atom heavier than tellurium, r²SCAN's split-off energies were typically 5% under the measured ones (in Carrier and Wei, arXiv:cond-mat/0403409), while its gaps are usually too narrow, and its spin splittings have had only one test against measurement (Sakano et al., arXiv:1205.3005)."}, "notes": ["The bands, and so the gap, were made self-consistent with spin–orbit coupling, with no atom moved.", "The crystal has an inversion, which with time reversal keeps every level twofold, so no band's spins are split.", "The remaining notes are on the crystal's structure and ground state.", "The ground state's two gaps alone don't show whether spin–orbit coupling has inverted the bands.", "With spin–orbit coupling a gap in r²SCAN is usually too narrow, unless the bands are inverted, so it needn't be nearer the real one than the gap without."], "caution": "Some of these results are doubtful; see the notes after them.", "structure": {"cell": {"a": 6.656}, "sites": [["Mg", "8g", 0.2445, 0.2445, 0.2445], ["Sn", "3c", 0, 0.5, 0.5], ["Si", "1a", 0, 0, 0]], "relaxed_in": "r²SCAN", "starting_structure": "a calculated one from the Alexandria database"}, "values": {"r²SCAN_gap_without_the_coupling_eV": 0.31, "r²SCAN_gap_with_the_coupling_eV": 0.18, "valence_top_at": "Γ", "conduction_bottom_at": "Γ", "valence_split_off_energy_eV": 0.39, "valence_spin_splitting_meV": 0, "valence_spin_splitting_coefficient_α_eV_Å": 0, "conduction_spin_splitting_meV": 0, "conduction_spin_splitting_coefficient_α_eV_Å": 0}, "ground_state": {"method": "r²SCAN", "program": "dft", "energy_above_hull_meV_per_atom": 14, "magnetic_order": "none"}, "notes_on_the_results": {"notes": ["In so narrow a gap the coupling may have inverted the bands, which this calculation doesn't check.", "Without the coupling, the valence edge at Γ is a threefold level. With it, the edge there is fourfold, counting spins, and a twofold level lies 388 meV lower, which is the split-off energy.", "Without the coupling, the conduction edge isn't a threefold level that lies clear of the other bands, so it gets no split-off energy.", "The remaining notes are on the crystal's structure and ground state.", "In r²SCAN, a gap as narrow as this crystal's is often half the real one, or less."]}, "run_times": {"this_property": ["r²SCAN+SOC single point with band energies (12 atoms, 54 k-points, with a search for the band edges over many further k-points): 11 s on 16 vCPUs (Intel Xeon)."]}}